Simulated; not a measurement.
{"formula": "Li4Fe3TeO12", "space_group": "P2", "property": "magnetic ground state among collinear orders", "method": {"name": "r²SCAN+U (U = 2.5 eV on Fe)", "program": "dft", "known_error": "On oxides and halides with a U in our tests, it told rightly whether a magnet has a net moment or is an antiferromagnet in 158 of 184, missed measured ordered moments by 0.3 μB on average, and gave an order to 10 of 11 that really have none. Its competing phases and elements may have used any of our builds. Put on one zero, their energies agreed within 0.13 meV per atom in nine of ten, but about one magnetic run in fifty ended in another state."}, "notes": ["The moments are spins alone, and a site's is that within a sphere whose radius is about 0.4 of its atom's shortest bond.", "A label such as Fe1 counts that element's sites, in the structure's order.", "The values with spin–orbit coupling rest on a further run, with no atom moved and the spins started along c. All the others leave it out.", "In our tests on oxides, the gap in r²SCAN with a U missed measured ones by 0.5 eV on average, and was about as often too wide as too narrow."], "caution": "Some of these results are doubtful; see the notes after them.", "values": {"magnetic_order": "antiferromagnetic", "kind_of_order_is_decided_in_this_method": false, "net_moment_μB_per_formula_unit": 0.0, "site_moments_μB": {"Fe1": [2.49, -2.49], "Fe2": [2.7, -2.7], "Fe3": [3.28, -3.28], "O1": [0.11, -0.11], "O2": [0.08, -0.08]}, "with_spin_orbit": {"sizes_of_spin_moments_μB": {"Fe": {"from": 2.49, "to": 3.28}}}, "without_it_on_the_same_k_points": {"sizes_of_spin_moments_μB": {"Fe": {"from": 2.49, "to": 3.28}}}, "list_of_orders": [{"order": "the ground state's order (spins opposed in all of the Fe1–Fe2 pairs at 2.86 Å, all of the Fe1–Fe3 pairs at 3.45 Å, all of the Fe2–Fe3 pairs at 5.42 Å and none of the Fe1–Fe2 pairs at 7.14 Å)", "energy_meV_per_magnetic_atom": -27}, {"order": "spins opposed in all of the Fe1–Fe2 pairs at 2.86 Å, all of the Fe1–Fe3 pairs at 3.45 Å, none of the Fe2–Fe3 pairs at 5.42 Å and all of the Fe1–Fe2 pairs at 7.14 Å", "energy_meV_per_magnetic_atom": -26}, {"order": "spins opposed in all of the Fe1–Fe2 pairs at 2.86 Å, half of the Fe1–Fe3 pairs at 3.45 Å, half of the Fe2–Fe3 pairs at 5.42 Å and all of the Fe1–Fe2 pairs at 7.14 Å", "energy_meV_per_magnetic_atom": -23}, {"order": "parallel spins", "energy_meV_per_magnetic_atom": 0}]}, "structure": {"cell": {"a": 4.814, "b": 8.173, "c": 4.894, "beta": 92.53}, "sites": [["Li", "1a", 0, 0, 0], ["Li", "1b", 0, 0.4132, 0.5], ["Li", "1c", 0.5, 0.8712, 0], ["Li", "1d", 0.5, 0.5217, 0.5], ["Fe", "1a", 0, 0.6089, 0], ["Fe", "1b", 0, 0.7912, 0.5], ["Fe", "1c", 0.5, 0.3126, 0], ["Te", "1d", 0.5, 0.1064, 0.5], ["O", "2e", 0.1915, 0.7826, 0.1899], ["O", "2e", 0.1999, 0.6298, 0.6867], ["O", "2e", 0.243, 0.4668, 0.1533], ["O", "2e", 0.2545, 0.9504, 0.6601], ["O", "2e", 0.2861, 0.1264, 0.1731], ["O", "2e", 0.3003, 0.2893, 0.6746]], "relaxed_in": "r²SCAN+U (U = 2.5 eV on Fe)", "starting_structure": "a calculated one from the Alexandria database"}, "ground_state": {"method": "r²SCAN+U", "program": "dft", "energy_above_hull_meV_per_atom": 132}, "notes_on_the_results": {"notes": ["By their coarse meshes of k-points, the list's energies can be several meV off.", "The magnetic order is undecided, since the lowest states are too close to rank with confidence. One of them has a net moment of 4.0 μB per formula unit, and the values are for another. Spins are opposed in all of the Fe1–Fe2 pairs at 2.86 Å and in all of the Fe1–Fe3 pairs at 3.41 Å. The spins form alternating (010) layers, 1.5 to 4.3 Å apart.", "This is the lowest state found from 26 collinear starts. The list's distances and energies, per Fe, are from rougher runs with fewer k-points, on the structure relaxed from parallel spins. With the two compared states relaxed and with the full k-points, this state lies 36 meV per Fe below parallel spins. The gap depends on the order: in r²SCAN+U and on the same k-points, another state, with a net moment of 4.0 μB per formula unit, has a gap that is 0.12 eV narrower. The list leaves out further states, from −23 up.", "The electrons with a U may settle in several states, and this is the lowest that a search found in this cell."]}}